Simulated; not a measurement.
{"subject": "Segregation of O as an interstitial to the coincidence interface of C54 TiSi2(001) with N-terminated wurtzite AlN(000-1)", "series": ["Guests as interstitials at the coincidence interface of C54 TiSi2(001) with N-terminated wurtzite AlN(000-1), in which the guest changes", "O as an interstitial at the interfaces of TiSi2 (C54), in which the other material or the faces that meet changes"], "method": "Plane-wave PAW r²SCAN, at a cutoff of 540 eV, with no spin–orbit coupling, zero-point energy or entropy. The periodic cell has 153 sites and one guest for every 0.79 nm² of the interface, 9.5 Å from its images. Its size is fixed, and its second interface, whose atoms are held, is 15.0 Å away across the TiSi2. The learned potential PET-MAD proposed forms at the interface from 66 starts. r²SCAN relaxed 6 of those forms, mostly the likeliest to be lowest. The perfect crystal, in a cell of 96 sites, was searched likewise. Throughout, the perfect crystal included, the guest is an added atom. It may prefer another sort of site, which isn't compared here. A guest beside a vacancy wasn't tried, and a large one may lie lower there. Nor was it tried on the sites of the AlN or inside that, where it may lie lower. Relaxations ran to 0.015 eV/Å, looser than the program's default, on 6 k-points with a Gaussian smearing of 0.25 eV. Each energy is a single point on 28 k-points, at a smearing of 0.15 eV, with a search for lower electronic states, extrapolated to no smearing. In those the program solves a few k-points and interpolates to the rest, which isn't its default, and the search's trials take a coarser mesh. The other cells' meshes are about as dense. The other methods are such single points on r²SCAN's lowest structures, scaled to their own volume of TiSi2: PBEsol (510 eV, lengths × 0.996) and RPBE (510 eV, lengths × 1.0114). Neighbours are an element's atoms up to 1.25 times as far as its nearest. A segregation energy is a form's energy less that of the guest's lowest form in the perfect crystal, so a negative one means that the interface binds it. Whether the guest would dissolve or precipitate isn't tested.", "known_errors": "In our tests on 6 cases at interfaces, twice the area moved the lowest segregation energy by 0.04 eV on average (8% of the mean size, and at most 0.11 eV), and the change in the work of separation by 0.07 eV on average (8% of the mean size, and at most 0.18 eV). Harder searches on other potentials found a form over 0.05 eV lower, in the bulk or at the interface, in none of 20 random cases, and on the faces in 4 of 20. None of those tests had a compound wire or SiO2. An added guest in a conducting compound has many forms. ", "lab_check": "Too few measurements could be compared to pass or fail our segregation energies at interfaces. Against the only one, a loosely measured enthalpy at Al's interface with Al₂O₃, r²SCAN bound the guest too weakly, by 57% of the measured size.", "clean_interface": {"method": "r²SCAN", "surface_cells_of_wire_and_partner": [4, 9], "angle_between_their_shortest_lattice_vectors_deg": 0.1, "wire_strain_percent": 0, "partner_principal_strains_percent": [2.5, 1.9], "wire_thickness_A": 15.0, "partner_thickness_A": 10.2, "wire_atoms_in_a_full_layer": 12, "wire_atoms_added_at_the_interface": -3, "wires_outer_layers": [{"atoms": 9, "spacing_from_the_partners_first_layer_A": 1.87}], "pairs_across_the_interface": {"Si-Al": {"shortest_A": 2.66, "within_2.78_A": {"pairs_per_nm2": 6.4, "mean_A": 2.73}}, "Si-N": {"shortest_A": 1.81, "within_2.18_A": {"pairs_per_nm2": 7.6, "mean_A": 1.86}}, "Ti-Al": {"shortest_A": 2.98, "within_3.37_A": {"pairs_per_nm2": 11.4, "mean_A": 3.1}}, "Ti-N": {"shortest_A": 2.06, "within_2.77_A": {"pairs_per_nm2": 3.8, "mean_A": 2.1}}}, "work_of_parting_one_layer_within_the_wire_J_m2": 2.98, "found_by": "learned potentials' searches over translations and the number of the wire's formula units, with the lowest forms relaxed in r²SCAN. The orientation and termination were chosen, and the interface was kept sharp.", "antisites": "Unlike atoms of the wire have changed places beside the clean interface, so some may lie on the other element's sites. Sites here are named by their atoms in the clean cell. So a guest or vacancy in such an atom's place is really on the other sublattice, and its binding includes that antisite's removal, while the other element in its place restores the crystal's order."}, "in_the_perfect_crystal": [{"form": "interstitial", "r²SCAN": {"nearest_site_of_the_clean_cell_A": 1.44, "guest_to_neighbours_A": {"Si": [1.75, 1.76], "Ti": [1.94, 2.35, 2.35]}, "guest_Voronoi_volume_A3": 9.5, "largest_move_of_the_host_A": 0.37, "guest_Bader_charge_e": -1.71}}, {"form": "interstitial", "r²SCAN": {"nearest_site_of_the_clean_cell_A": 1.26, "guest_to_neighbours_A": {"Si": [1.68, 1.68], "Ti": [2.24, 2.24]}, "guest_Voronoi_volume_A3": 9.8, "largest_move_of_the_host_A": 0.45, "guest_Bader_charge_e": -1.77, "above_the_lowest_eV": 0.04}}], "at_the_interface": [{"form": "interstitial, 1.1 Å from the plane", "such_places_per_nm2": 1.27, "r²SCAN": {"nearest_site_of_the_clean_cell_A": 1.11, "guest_to_neighbours_A": {"Si": [1.69], "Ti": [2.0, 2.05, 2.09]}, "guest_Voronoi_volume_A3": 10.6, "largest_move_of_the_host_A": 0.61, "guest_Bader_charge_e": -1.55, "segregation_energy_eV": -2.87}}, {"form": "interstitial, 1.1 Å from the plane", "such_places_per_nm2": 1.27, "r²SCAN": {"nearest_site_of_the_clean_cell_A": 1.2, "guest_to_neighbours_A": {"Si": [1.68], "Ti": [2.02, 2.23, 2.27]}, "guest_Voronoi_volume_A3": 11.2, "largest_move_of_the_host_A": 0.48, "guest_Bader_charge_e": -1.58, "segregation_energy_eV": -2.57}}, {"form": "interstitial, 1.2 Å from the plane", "such_places_per_nm2": 1.27, "r²SCAN": {"nearest_site_of_the_clean_cell_A": 1.15, "guest_to_neighbours_A": {"Si": [1.66], "Ti": [2.01, 2.15, 2.37]}, "guest_Voronoi_volume_A3": 11.5, "largest_move_of_the_host_A": 0.51, "guest_Bader_charge_e": -1.57, "segregation_energy_eV": -2.51}}, {"form": "interstitial, 1.1 Å from the plane", "such_places_per_nm2": 1.27, "r²SCAN": {"nearest_site_of_the_clean_cell_A": 1.81, "guest_to_neighbours_A": {"Si": [1.8, 1.84], "Ti": [2.07, 2.1]}, "guest_Voronoi_volume_A3": 11.1, "largest_move_of_the_host_A": 0.19, "guest_Bader_charge_e": -1.65, "segregation_energy_eV": -2.4}}, {"form": "interstitial, 1.1 Å from the plane", "such_places_per_nm2": 1.27, "r²SCAN": {"nearest_site_of_the_clean_cell_A": 1.77, "guest_to_neighbours_A": {"Si": [1.84, 1.84], "Ti": [2.05, 2.12]}, "guest_Voronoi_volume_A3": 11.1, "largest_move_of_the_host_A": 0.27, "guest_Bader_charge_e": -1.65, "segregation_energy_eV": -2.37}}, {"form": "interstitial, 1.8 Å from the plane", "such_places_per_nm2": 1.27, "r²SCAN": {"nearest_site_of_the_clean_cell_A": 1.62, "guest_to_neighbours_A": {"Si": [1.68, 1.76], "Ti": [2.04]}, "guest_Voronoi_volume_A3": 12.9, "largest_move_of_the_host_A": 0.52, "guest_Bader_charge_e": -1.71, "segregation_energy_eV": -2.36}}], "lowest_form": {"segregation_energy_eV": {"r²SCAN": -2.87, "PBEsol": -2.74, "RPBE": -2.67}, "agreement": "The methods agree on the sign. In r²SCAN, PBEsol and RPBE the interface binds the guest. They span 0.20 eV, or 7% of the largest."}, "structure": {"about": "The lowest form at the interface, relaxed in r²SCAN, in Å, from the guest outwards. The interface is normal to z.", "cell": [[9.515, 0.0, 0.0], [4.715, 8.265, 0.0], [1.303, 1.547, 25.13]], "atoms": "O 0.00 0.00 0.00; Si 1.65 -0.14 0.33; Ti -1.94 -0.50 0.00; Ti -0.47 1.99 0.04; Ti 0.37 -0.45 -2.01; N 1.40 -0.54 2.06; N -1.87 -0.56 2.10; Al -0.27 -1.45 2.52; Si -1.86 1.00 -2.10; N -0.32 2.18 2.13; Si -0.83 -3.01 0.07; Si 2.26 2.22 0.17; Al 1.28 1.33 2.60; Si 0.48 2.36 -2.18; Al -1.90 1.26 2.54; Si -1.99 -1.90 -2.05; Si 2.79 -1.53 -1.43; Si -3.05 1.86 0.05; Si 2.97 1.04 -1.99; N -0.24 -3.28 1.85; Si 0.49 -3.26 -1.90; N 2.88 2.23 1.95; Al 2.92 -1.51 2.60; Si -0.73 0.26 -4.19; Al -3.39 -1.52 2.59; Si 1.72 -1.06 -4.13; Ti -1.91 3.71 -1.93; Ti -4.22 -0.32 -1.95; Ti -3.36 -3.24 0.01; N -0.26 -1.47 4.43; Al -0.25 4.01 2.57; Ti 1.70 1.64 -4.19; N 1.31 1.30 4.48; Ti -0.69 -2.51 -4.13; Si -4.84 -1.14 0.29; N -1.91 1.29 4.45; Ti 2.84 3.70 -1.99; Al 1.30 -0.55 4.99; N -3.39 -3.34 2.14; Si -0.75 3.03 -4.19; Al 4.45 1.28 2.46; Si -3.09 -1.11 -4.14; Al -1.86 -0.55 4.99; Ti -3.12 1.65 -4.15; Al -0.32 2.22 4.97; N -5.03 -0.60 2.02; N 2.90 -1.48 4.47; Al 2.91 4.05 2.54; Si 3.98 0.20 -4.14; Si -4.32 -3.12 -2.20; N -3.45 -1.47 4.48; Si 1.66 -3.87 -4.11; Al -0.25 -3.29 5.01; N -0.31 4.06 4.47; Si 5.22 2.43 -1.96; Al 2.90 2.23 4.99; N 4.46 1.29 4.38; Si -0.65 -1.12 -6.29; Si -3.07 -3.88 -4.20; Si 1.65 0.21 -6.30; Ti -0.70 1.63 -6.32; Si 4.08 3.05 -4.14; Al 2.90 -3.32 4.99; N 6.01 2.20 1.86; N 2.91 4.05 4.44; Al 4.50 -0.54 4.99; Si -5.98 -3.34 0.22; Al -3.42 -3.30 5.00; Ti 1.70 -2.49 -6.29; Si -3.10 0.25 -6.28; N 1.29 -0.53 6.88; N -1.86 -0.53 6.92; Si 1.70 3.02 -6.30; N -0.31 2.24 6.86; Ti -5.52 -2.47 -4.19; Si -0.70 -3.89 -6.27; Ti -3.07 -2.48 -6.29; Al 1.28 1.32 7.36; Si -3.05 3.04 -6.28; N -6.58 -3.32 1.96; Ti 4.06 1.63 -6.26; Al -0.28 -1.44 7.50; Al 6.03 4.04 2.42; N -0.27 -3.27 6.93; Al -1.89 1.32 7.42; N 2.88 2.25 6.87; Al 2.89 -1.45 7.39; Al 6.04 2.23 4.97; N 2.89 -3.30 6.88; N 4.49 -0.53 6.88; Al -3.45 -1.44 7.49; Si -5.41 -1.09 -6.31; N -3.43 -3.28 6.93; N 6.03 4.05 4.35; Al -0.32 4.06 7.43; Si 0.53 0.89 -8.44; Ti -1.89 -0.45 -8.41; Si 0.46 -1.84 -8.45; Al 4.46 1.32 7.39; Ti 2.87 -0.47 -8.44; Si -1.94 2.29 -8.42; Al 2.86 4.07 7.51; Si 2.83 2.24 -8.38; Si -1.85 -3.18 -8.37; Si -5.47 -3.88 -6.30; N 1.26 1.35 9.23; N 6.04 2.25 6.86; Si -4.24 0.94 -8.41; N -0.29 -1.40 9.45; Ti 0.51 -4.58 -8.41; N -1.89 1.35 9.32; Si -4.30 -1.85 -8.42; N 2.87 -1.43 9.25; Al 1.38 -0.44 9.88; Al -0.28 2.24 9.86; Al -1.88 -0.45 9.99; N -3.48 -1.41 9.46; N -0.33 4.08 9.34; N 4.45 1.33 9.24; Al 6.03 4.07 7.48; Ti -4.24 -4.60 -8.40; Al 2.87 2.14 9.88; Al -0.26 -3.26 10.04; Ti 0.52 -0.47 -10.67; N 2.84 4.07 9.47; Si -1.83 0.93 -10.55; Si 0.47 2.26 -10.52; Al 2.90 -3.23 9.91; Al 4.38 -0.45 9.90; Si -1.87 -1.87 -10.51; Si 2.93 0.93 -10.57; Si 0.59 -3.20 -10.56; Al -3.49 -3.27 10.00; Si 2.84 -1.86 -10.62; Si -6.60 -3.18 -8.44; Ti -4.24 -0.46 -10.56; Ti -1.84 -4.61 -10.42; Si -4.22 -3.21 -10.52; Al 6.02 2.22 9.90; N 6.02 4.08 9.38; Si 5.21 2.28 -10.53; Si 2.96 0.40 12.08; Si 0.43 1.77 12.37; Ti 0.59 -1.03 12.50; Si -1.75 0.23 12.48; Si 2.94 -2.49 12.36; Ti -1.79 3.14 12.51; Ti -4.07 -1.04 12.45; Ti 2.98 3.17 12.49; Ti -6.61 -4.60 -10.57; Si 0.75 4.59 12.48; Si -2.98 -3.96 -12.51; Si 5.44 1.79 12.37; Si 5.26 4.56 12.51"}, "run_times": ["relaxations with the learned potential PET-MAD, which propose the guest's sites, 2 runs (96 to 153 atoms): 152 to 226 s each on 16 vCPUs (AMD EPYC).", "r²SCAN relaxation, 20 runs (96 to 154 atoms): 93 to 1,982 s each on 8 vCPUs (AMD EPYC, Intel Xeon).", "r²SCAN single point, with a search for lower electronic states, in the DFT code, 3 runs (96 to 97 atoms): 325 to 349 s each on 8 vCPUs (AMD EPYC).", "PBEsol stresses of the perfect crystal, for its lattice, in the DFT code (6 atoms): 76 s on 16 vCPUs (AMD EPYC).", "PBEsol single point, with a search for lower electronic states, in the DFT code, 2 runs (96 to 97 atoms): 181 to 206 s each on 8 vCPUs (AMD EPYC).", "RPBE stresses of the perfect crystal, for its lattice, in the DFT code (6 atoms): 59 s on 16 vCPUs (AMD EPYC).", "RPBE single point, with a search for lower electronic states, in the DFT code, 2 runs (96 to 97 atoms): 165 to 172 s each on 8 vCPUs (AMD EPYC).", "r²SCAN single point, with a search for lower electronic states, in the DFT code, 7 runs (153 to 154 atoms): 592 to 2,060 s each on 16 vCPUs (AMD EPYC, AMD EPYC 9755, Intel Xeon).", "PBEsol single point, with a search for lower electronic states, in the DFT code, 2 runs (153 to 154 atoms): 475 to 823 s each on 16 vCPUs (Intel Xeon).", "RPBE single point, with a search for lower electronic states, in the DFT code, 2 runs (153 to 154 atoms): 293 to 531 s each on 16 vCPUs (Intel Xeon, Intel Xeon 6975P-C)."]}